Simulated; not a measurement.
{"material": "amorphous Ge₁₆As₁₁Se₇₃", "nominal_atomic_percent": {"As": 11.0, "Ge": 16.0, "Se": 73.0}, "how_its_cells_were_made": "A learned potential (a NEP) cooled 6 melts of about 100 atoms (starting temperature 1200 K) at 0.7 K/ps, under 0.3 GPa, and another, PET-MAD, annealed them. VASP, in r²SCAN+rVV10 without spin, then relaxed each glass's atoms and volume at 0 K. The melts were cooled under a load, which was chosen to bring six trial glasses near their measured densities. So fast a quench leaves more disorder than a real glass has, and the composition may really crystallise or unmix.", "cell": "Number 6 of 6. One cell's values scatter about the glass's.", "atoms_in_the_cell": {"As": 12, "Ge": 16, "Se": 74}, "structure": {"method": "A learned potential's quench, last relaxed in r²SCAN+rVV10 by our DFT code.", "cubic_cell_side_angstrom": 14.541, "positions_angstrom": {"As": [[13.84, 0.02, 12.38], [6.63, 0.87, 7.65], [1.23, 11.48, 12.88], [5.97, 6.26, 8.81], [5.93, 12.57, 9.07], [10.08, 4.02, 10.8], [11.0, 6.87, 12.78], [8.21, 7.25, 11.44], [6.39, 0.62, 13.46], [12.14, 2.36, 2.29], [2.08, 4.61, 14.06], [9.06, 11.07, 8.25]], "Ge": [[0.87, 12.76, 4.95], [2.72, 8.52, 13.37], [5.72, 9.33, 0.62], [9.27, 14.22, 0.69], [7.4, 3.08, 4.89], [2.85, 5.1, 7.66], [12.08, 11.94, 6.08], [3.07, 2.38, 11.95], [9.35, 8.04, 1.21], [11.69, 8.58, 7.75], [0.78, 3.63, 3.41], [11.78, 7.65, 3.85], [0.17, 3.69, 7.12], [14.04, 6.67, 1.96], [4.86, 12.92, 1.4], [7.54, 5.64, 3.1]], "Se": [[5.0, 2.85, 10.59], [6.83, 11.14, 7.32], [9.57, 2.57, 8.88], [9.33, 8.71, 7.86], [11.55, 13.51, 0.65], [6.77, 5.38, 11.94], [3.77, 2.82, 14.17], [12.9, 7.44, 9.51], [9.98, 11.51, 5.39], [12.07, 8.53, 11.4], [9.06, 2.01, 1.21], [1.37, 9.36, 11.63], [4.97, 7.24, 1.47], [0.08, 10.55, 0.23], [4.33, 5.74, 5.88], [8.19, 13.03, 2.45], [6.16, 7.52, 3.52], [4.12, 11.22, 9.98], [12.56, 14.22, 6.67], [11.13, 3.72, 7.6], [0.7, 6.0, 7.16], [9.47, 6.06, 9.72], [2.65, 13.81, 1.15], [4.98, 13.15, 13.59], [1.42, 5.89, 3.14], [9.71, 8.75, 3.45], [14.39, 6.79, 14.11], [2.86, 11.5, 5.18], [12.01, 5.63, 2.59], [4.63, 14.05, 7.71], [11.57, 0.54, 11.75], [0.4, 0.73, 10.36], [8.63, 5.12, 5.16], [12.08, 14.49, 2.7], [1.54, 14.47, 3.2], [12.89, 10.6, 7.88], [8.33, 11.02, 10.68], [9.08, 1.44, 5.24], [2.04, 10.32, 7.02], [0.33, 13.95, 6.96], [11.13, 13.5, 10.07], [12.81, 5.31, 13.27], [8.37, 3.75, 12.48], [13.13, 2.99, 8.73], [3.65, 6.35, 13.25], [13.51, 11.69, 4.15], [2.27, 2.78, 7.72], [5.05, 10.8, 2.4], [11.08, 2.61, 0.18], [4.7, 9.82, 13.1], [10.52, 11.57, 11.28], [14.37, 2.8, 1.39], [13.7, 12.18, 11.87], [8.42, 13.93, 13.03], [12.06, 6.9, 6.08], [5.2, 7.63, 6.99], [3.74, 5.76, 9.74], [3.09, 3.07, 3.55], [8.65, 5.79, 1.02], [2.48, 0.14, 11.27], [11.35, 8.47, 14.53], [13.7, 8.77, 3.0], [7.86, 14.13, 6.0], [2.22, 11.86, 8.78], [1.16, 3.78, 11.95], [5.87, 0.69, 11.08], [1.82, 9.14, 0.98], [6.38, 3.59, 2.78], [6.41, 8.2, 10.14], [5.54, 2.53, 6.27], [3.27, 0.93, 4.52], [8.0, 9.6, 0.03], [6.28, 14.4, 2.61], [13.8, 2.91, 5.06]]}}, "density": {"method": "The volume that VASP's r²SCAN+rVV10 gave after the learned potential's quench.", "known_error": "It was about 4% under the measured density in 32 chalcogenide glasses and films.", "g_per_cm3": 4.27}, "thermal_conductivity": {"method": "Calculated by the harmonic theory of Allen and Feldman, in r²SCAN+rVV10 without spin, by our plane-wave PAW DFT code. That relaxed the cell's atoms again at its volume, to 0.003 eV/Å, and found its force constants by perturbation theory, at 300 eV and Γ. They were interpolated to 4×4×4 wavevectors, with the long-ranged forces of the Born charges. A mode's diffusivity sums its couplings to the others by the heat flux, and we gave that sum's delta function a Gaussian's standard deviation of 0.37 meV, which is four spacings of the lower half of the modes. The modes have Bose–Einstein statistics, and the structure is frozen at every temperature. Anharmonicity, the long free paths of sound waves, any electrons' heat and a film's interfaces are left out.", "known_error": "It usually reads low, and it failed its check on changes. For about 35 chalcogenide glasses and films at room temperature, it gave a median of about 0.75 of the measured value, and 0.6 to 1.15 for eight in ten. Most bulk selenides read about 0.7, as did Ge₂Sb₂Te₅, the best-measured film, while one laboratory's films and two Te-rich glasses mostly read high. It followed the changes among bulk Ge–Ga–Se glasses, but among like tellurides it did worse than assuming none. Other temperatures are unchecked, and many such glasses soften or crystallise below 600 K.", "at_300_k_w_per_m_k": 0.146, "along_x_y_and_z_at_300_k_w_per_m_k": [0.166, 0.142, 0.13], "by_temperature_w_per_m_k": {"100 K": 0.132, "150 K": 0.139, "200 K": 0.143, "250 K": 0.145, "300 K": 0.146, "400 K": 0.147, "500 K": 0.147, "600 K": 0.147}}, "dielectric_response": {"method": "Perturbation theory in r²SCAN+rVV10 by our DFT code, on one shifted k-point, with the ions' part from the harmonic modes at Γ. One soft mode can dominate that part in a cell.", "known_error": "These weren't checked against measurements, and defect levels in a quenched cell's gap can inflate them. In 99 chalcogenide cells the electronic constant was a median 6% above that of a method in VASP, and the static one 9%.", "electronic_dielectric_constant": 6.85, "static_dielectric_constant": 10.1, "mean_born_charges_e": {"As": 1.63, "Ge": 2.49, "Se": -0.8}}, "run_times": ["r²SCAN+rVV10 relaxation, perturbation theory with a field and Allen–Feldman sums in our DFT code (102 atoms): 1,113 s on 16 vCPUs (AMD EPYC)."]}